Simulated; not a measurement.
{"formula": "Sc2Fe", "space_group": "I4/mmm", "property": "surface energy and work function", "of": {"face": "(0 0 1)", "termination": "Sc, with Fe at 1.48 Å beneath it as cut"}, "method": {"name": "r²SCAN on a slab", "program": "dft", "known_error": "In our r²SCAN tests on four faces of Fe and Ni, work functions were 0.25 to 1.0 eV too low, and Fe's mean surface energy matched measurement; other magnets' are untested."}, "notes": ["The slab was started in the crystal's magnetic order, and no other was tried at the face.", "The surface stress is rough: in our test on one face of a metal, it went from 0.8 to 1.9 N/m with the mesh and the thickness.", "The moments are sizes, for each element's outermost atoms, however deep those lie. Each is within a sphere whose radius is about 0.4 of its atom's shortest bond, so a change in that bond at the face changes the value by that alone.", "The cut breaks 40.7 Sc–Sc (3.51 Å) bonds per nm², for the two new faces together.", "The slab is bare and stoichiometric. A learned potential (PET-OMat) chose its cut and starting positions, from which r²SCAN relaxed it. A reconstruction may have been missed, and no other thickness was tried.", "The remaining notes are on the crystal's structure and ground state.", "r²SCAN puts the magnetic metals Cr, Fe and Co too low in energy beside many of their compounds, so one that has been made can seem unstable, most of all where that element is among its competing phases."], "caution": "Some of these results are doubtful; see the notes after them.", "values": {"surface_energy_J_per_m2": 0.88, "work_function_eV": 3.26, "tensile_surface_stress_averaged_over_directions_N_per_m": 1.4, "outer_atoms_move_out_from_slab_middle_A": {"Sc": 0.02}, "moment_within_spheres_of_topmost_atoms_μB": {"Fe": 0.35}, "their_moment_within_spheres_in_the_crystal_μB": {"Fe": 0.37}}, "structure": {"cell": {"a": 3.136, "c": 11.348}, "sites": [["Sc", "4e", 0, 0, 0.3698], ["Fe", "2a", 0, 0, 0]], "relaxed_in": "r²SCAN", "starting_structure": "a calculated one, made by putting other elements into a structure from the Materials Project or the Crystallography Open Database and relaxing it with the learned potential PET-OMat", "slab": {"atoms": 24, "thickness_A": 11.3, "surface_cell": {"a": 4.44, "b": 8.87, "gamma": 90.0}}}, "ground_state": {"method": "r²SCAN", "program": "dft", "energy_above_hull_meV_per_atom": 110, "magnetic_order": "antiferromagnetic", "kind_of_order_is_decided_in_this_method": false}, "notes_on_the_results": {"notes": ["Those differ slightly, which adds to the error of any difference between the runs, and can by itself fail a check.", "The remaining notes are on the crystal's structure and ground state.", "The magnetic order is undecided, since the lowest states are too close to rank with confidence. DFT often gives a metal weak moments that the real one lacks, so this one's may not be real."]}, "run_times": {"this_property": ["The learned potential PET-OMat, first guess at the structure, which DFT may not use (12 atoms): 9 s on 4 vCPUs (AMD EPYC).", "The learned potential PET-OMat, screening and relaxations of candidate slabs, 3 runs (at most 96 atoms): from 53 s (1 face) to 2.6 min (12 faces) on 16 vCPUs, summing to 4.6 min.", "r²SCAN relaxation in a fixed cell, 3 runs (spin-polarised, cell with vacuum): from 67 s (24 atoms, 45 k-points, 5 steps) to 18 min (60 atoms, 20 k-points, 9 steps) on 16 vCPUs, summing to 24 min.", "r²SCAN single point, 7 runs (spin-polarised): from 60 s (12 atoms, 990 k-points) to 21 min (48 atoms, 45 k-points, cell with vacuum) on 16 vCPUs, summing to 46 min.", "r²SCAN relaxation in a fixed cell, with its SCF unconverged (48 atoms, 18 k-points, spin-polarised, cell with vacuum): 25 min on 16 vCPUs (Intel Xeon).", "r²SCAN relaxation in a fixed cell (48 atoms, 18 k-points, spin-polarised, cell with vacuum, 6 steps): 3.4 h on 32 vCPUs (Intel Xeon).", "Together these used 134 vCPU-hours.", "These runs were for 4 cuts of its faces together."]}}